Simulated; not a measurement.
{"formula": "TlAg2MnBr6", "space_group": "R3", "property": "plasma frequency and Fermi velocity", "method": {"name": "r²SCAN+U+rVV10 (U = 1.7 eV on Mn)", "program": "The DFT code and BoltzTraP2 26.3.1", "known_error": "In our tests on 28 metals, its plasma frequencies missed the measured ones by 13% in the median and were mostly too high, most of all in the magnets Fe and FeSn, at 1.7 and 2.6 times the measured."}, "notes": ["BoltzTraP2 interpolated the bands from 1522 irreducible k-points. The sums over the Fermi surface are at 300 K, without spin–orbit coupling. The plasma frequency is Drude's, unscreened. All electrons are taken to have one mean free path λ, which isn't calculated. Correlations that make electrons heavier are left out.", "These figures depend on the U, and this method can leave a real Mott insulator metallic.", "These are the figures of the magnetic order that is given, and can change much with that order.", "The remaining notes are on the crystal's structure and ground state.", "r²SCAN+U+rVV10 can choose the wrong magnetic order, or give one to a crystal that really has none."], "caution": "The crystal's structure or ground state is in some doubt; see the notes after the results.", "values": {"plasma_frequency_eV": 0.98, "rms_fermi_velocity_1e5_m_per_s": 1.43, "resistivity_times_mean_free_path_1e-16_ohm_m2": 77.7, "lowest_plasma_frequency_eV": 0.91, "highest_plasma_frequency_eV": 1.12, "resistivity_times_mean_free_path_along_best_axis_1e-16_ohm_m2": 60.8, "resistivity_times_mean_free_path_along_worst_axis_1e-16_ohm_m2": 90.2}, "structure": {"cell": {"a": 7.086, "c": 19.5}, "sites": [["Tl", "3a", 0, 0, 0], ["Ag", "3a", 0, 0, 0.1922], ["Ag", "3a", 0, 0, 0.7097], ["Mn", "3a", 0, 0, 0.5227], ["Br", "9b", 0.0077, 0.3349, 0.4541], ["Br", "9b", 0.0886, 0.7464, 0.2786]], "relaxed_in": "r²SCAN+U+rVV10 (U = 1.7 eV on Mn)", "starting_structure": "a calculated one from the Alexandria database"}, "ground_state": {"method": "r²SCAN+U+rVV10", "program": "dft", "energy_above_hull_meV_per_atom": 60, "magnetic_order": "antiferromagnetic", "kind_of_order_is_decided_in_this_method": false}, "notes_on_the_results": {"notes": ["The plasma frequency is 0.91 eV in the ab plane and 1.12 along c, with a root mean square of 0.98. On their own k-mesh, these sums have 0.51 states per eV and atom at the Fermi level.", "The resistivity times λ is 90.2 × 10⁻¹⁶ Ω m² in the ab plane and 60.8 along c, with a harmonic mean of 77.7.", "The remaining notes are on the crystal's structure and ground state.", "The crystal's relaxation moved far from the starting structure.", "The crystal's relaxation began in space group P1 with 10 atoms in the primitive cell, and ended within 0.03 Å of the higher symmetry of space group R3.", "The magnetic order is undecided, since the lowest states are too close to rank with confidence.", "The crystal comes out as a metal with its U, which suits insulators: a U favours moments, and an order of charges or orbitals that would open a gap can be missed."]}, "run_times": {"this_property": ["r²SCAN+U+rVV10 single point with band energies, 12 runs (20 atoms, 196 k-points, spin-polarised): from 4.6 min (bands at 85 k-points) to 11 min (bands at 304 k-points) on 16 vCPUs (Intel Xeon), summing to 91 min.", "BoltzTraP2, band interpolation and Boltzmann transport, 4 runs (20 atoms, 10 bands): from 3 s (85 irreducible k-points) to 10 s (1,522 irreducible k-points) on 4 vCPUs (AMD EPYC), summing to 19 s.", "Together these used 24 vCPU-hours."]}}